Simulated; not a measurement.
{"formula": "La2NiCuZn4", "space_group": "Amm2", "property": "electric field gradients and quadrupole couplings", "method": {"name": "r²SCAN", "program": "our DFT code", "known_error": "In our tests on 74 crystals, 83 quadrupole couplings of various elements lay typically 10% from the measured ones, and within 25% four times in five, though small ones can be far off."}, "notes": ["The gradients are for atoms at rest. Vzz is the tensor's principal value of largest size. A coupling is the size of eQVzz/h, for the isotope's tabulated quadrupole moment Q (Stone, IAEA, INDC(NDS)-0833, 2021). A site's number counts its element's sites in the structure's order.", "The gradient at Ni is less sure than the known error says. In our repeats of gradients over 0.3 × 10²¹ V/m² that passed our other checks, our DFT code's and VASP's sizes differed by over a quarter at 17 of 48 sites of Ni and 12 of 44 of Ir, against 4% of all others."], "caution": "Some of these results are doubtful; see the notes after them.", "values": {"sites": {"La1": {"Vzz_1e21_V_per_m2": -8.46, "asymmetry": 0.43, "isotope": "139La", "quadrupole_coupling_size_MHz": 42.1, "highest_NQR_line_MHz": 8.86}, "La2": {"Vzz_1e21_V_per_m2": -8.37, "asymmetry": 0.47, "isotope": "139La", "quadrupole_coupling_size_MHz": 41.7, "highest_NQR_line_MHz": 8.73}, "Ni": {"Vzz_1e21_V_per_m2": 9.84, "asymmetry": 0.2, "isotope": "61Ni", "quadrupole_coupling_size_MHz": 38.5, "highest_NQR_line_MHz": 19.4}, "Cu": {"Vzz_1e21_V_per_m2": 8.67, "asymmetry": 0.06, "Vzz_axis": "along c (towards a neighbouring La)", "isotope": "63Cu", "quadrupole_coupling_size_MHz": 46.1, "highest_NQR_line_MHz": 23.1}, "Zn1": {"Vzz_1e21_V_per_m2": 3.69, "asymmetry": 0.09, "isotope": "67Zn", "quadrupole_coupling_size_MHz": 10.9, "highest_NQR_line_MHz": 3.26}, "Zn2": {"Vzz_1e21_V_per_m2": -2.45, "asymmetry": 0.86, "isotope": "67Zn", "quadrupole_coupling_size_MHz": 7.23, "highest_NQR_line_MHz": 1.96}}}, "structure": {"cell": {"a": 7.239, "b": 4.229, "c": 9.771}, "sites": [["La", "2a", 0, 0, 0], ["La", "2b", 0.5, 0, 0.118], ["Ni", "2a", 0, 0, 0.2685], ["Cu", "2b", 0.5, 0, 0.8334], ["Zn", "4c", 0.1882, 0, 0.714], ["Zn", "4c", 0.3045, 0, 0.3989]], "relaxed_in": "r²SCAN", "starting_structure": "a calculated one from the Open Quantum Materials Database"}, "ground_state": {"method": "r²SCAN", "program": "our DFT code", "energy_above_hull_meV_per_atom": 11, "magnetic_order": "none"}, "notes_on_the_results": {"notes": ["By Löwdin's projections, Cu's d orbitals hold 9.74 electrons, and dxy + dx²−y² − (dxz + dyz)/2 − dz² is +0.03, with z along the axis of Vzz. These counts move charge from anions to cations, so they compare only between sites with like neighbours, and to about 0.03 electron. A positive imbalance makes Vzz more positive, but uneven p orbitals, which aren't counted, often outweigh it.", "At La1, La2, Ni, Zn1 and Zn2, a coarser mesh of k-points may change the gradient by up to a quarter, or by 0.04 × 10²¹ V/m² where it is small.", "Where the asymmetry is near 1, Vzz's sign and axis say little."]}, "run_times": {"this_property": ["Our DFT code, r²SCAN single point with electric field gradients, 2 runs (8 atoms): 20 s (1,344 k-points) and 60 s (2,700 k-points) on 16 vCPUs (AMD EPYC).", "Our DFT code, r²SCAN single point (8 atoms, 600 k-points): 63 s on 4 vCPUs (AMD EPYC).", "Together these used 26 vCPU-minutes."]}}